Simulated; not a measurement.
{"formula": "SrRh3Ge2", "space_group": "P6/mmm", "property": "relaxed structure and formation energy", "method": {"name": "r²SCAN", "program": "dft", "known_error": "On alloys and other crystals with few anions or none in our tests, it missed measured formation enthalpies by 0.05 eV per atom and volumes by 1.5% on average. Its competing phases and elements may have used any of our builds. Put on one zero, their energies agreed within 0.13 meV per atom in nine of ten, but about one magnetic run in fifty ended in another state."}, "notes": ["A learned potential took the relaxation's first steps, and DFT finished it. No distortion of lower symmetry was looked for, except any that an order of spins or orbitals brings, so the crystal may be unstable against one.", "The hull is built from a list of measured and predicted phases of these elements, in the same method. Most of those were relaxed by a learned potential and then loosely by DFT, which in a few left the potential's cell as it was.", "In our tests the cohesive energies of 22 transition metals missed by 0.4 eV per atom on average, and a compound carries its elements' errors in proportion.", "The states at the Fermi level are averaged over about 0.1 eV.", "The formation energy is relative to fcc Sr (ferromagnetic in r²SCAN, unlike the real metal; the moments lower that metal by about 8 meV per Sr atom), fcc Rh and diamond Ge."], "structure": {"cell": {"a": 5.737, "c": 3.704}, "sites": [["Sr", "1a", 0, 0, 0], ["Rh", "3g", 0.5, 0, 0.5], ["Ge", "2c", "1/3", "2/3", 0]], "relaxed_in": "r²SCAN", "before_relaxation": {"source": "a calculated one from the Alexandria database", "space_group": "P6/mmm", "cell": {"a": 5.783, "c": 3.74}, "sites": [["Sr", "1a", 0, 0, 0], ["Rh", "3g", 0.5, 0, 0.5], ["Ge", "2c", "1/3", "2/3", 0]]}}, "values": {"formation_energy_eV_per_atom": -0.758, "energy_above_hull_meV_per_atom": 0, "cohesive_energy_eV_per_atom": 5.07, "band_gap_eV": 0.0, "states_at_fermi_level_per_eV_per_atom": 0.32, "unenhanced_sommerfeld_coefficient_mJ_per_K2_per_mol_of_atoms": 0.76, "density_g_per_cm3": 8.52, "volume_Å3_per_atom": 17.6, "magnetic_order": "none", "dimensions_of_bonding": 3, "is_polar": false, "nearest_neighbours_Å": {"Rh–Ge": 2.48, "Sr–Ge": 3.31}, "neighbours": {"Sr": "6 Ge at 3.31 Å, 12 Rh at 3.41 Å and 2 Sr at 3.70 Å", "Rh": "4 Ge at 2.48 Å, 4 Rh at 2.87 Å and 4 Sr at 3.41 Å", "Ge": "6 Rh at 2.48 Å, 3 Sr at 3.31 Å and 3 Ge at 3.31 Å"}, "lowest_mixture_of_other_formulas": [{"formula": "Sr2Rh12Ge7", "space_group": "P-6", "share_of_atoms": 0.438, "formation_energy_eV_per_atom": -0.643, "structure_is_from": "Alexandria"}, {"formula": "SrRh2Ge2", "space_group": "I4/mmm", "share_of_atoms": 0.312, "formation_energy_eV_per_atom": -0.85, "structure_is_from": "the Materials Project"}, {"formula": "SrRh2Ge", "space_group": "Cmcm", "share_of_atoms": 0.25, "formation_energy_eV_per_atom": -0.657, "structure_is_by_analogy": true}], "energy_above_that_mixture_meV_per_atom": -47}, "notes_on_the_results": {"notes": ["Another structure of this formula, one from our own calculations in space group Imma, lies 4 meV per atom below the crystal, which counts as a tie, and has nearly the same volume.", "The relaxed crystal is itself among the listed phases, one from Alexandria.", "No lower state came from starting with parallel spins."]}, "run_times": {"relaxation_and_ground_state": ["The learned potential PET-MAD, first guess at the structure, which DFT may not use (6 atoms): 12 s on 4 vCPUs (AMD EPYC).", "r²SCAN single point, 5 runs (6 atoms): from 7 s (360 k-points, light settings) to 13 s (1,053 k-points) on 4 vCPUs (AMD EPYC), summing to 49 s.", "r²SCAN relaxation (6 atoms, 490 k-points, 5 steps): 12 s on 4 vCPUs (AMD EPYC).", "r²SCAN single point with band energies (6 atoms, 539 k-points, bands at 190 k-points): 14 s on 4 vCPUs (AMD EPYC).", "Together these used 5.8 vCPU-minutes."]}}